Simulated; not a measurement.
{"series": "Metals' own adatoms on metals' fcc (110) faces", "what_changes": "the metal", "about": "These values are gathered from the members' own records, and the series may have further members that aren't given here. A pair of members is compared in the methods that have both. The methods disagree on it if two put it in opposite orders, each by more than any stated margin, and it's otherwise too close to tell if one is within that margin. Signs are counted likewise. A percentage is null where the mean size is within the margin. Agreement between methods doesn't show that they're right.", "quantities": [{"quantity": "barrier for hopping, in the easiest direction, in eV", "methods_and_checks": ["Plane-wave PAW in the DFT code. Sites and paths were searched on a learned potential that was corrected to each member's first method, and were converged in every semilocal one, while any hybrid's values are single points. A barrier for hopping is the highest saddle on the lowest route that was found from the adatom's lowest site to a copy of it, less that site's energy. On flat faces, mostly of metals, r²SCAN+rVV10's barriers have a median error of 26% against 87 measurements, which misses our mark of 20%."], "members": [{"member": "Al(110)", "r²SCAN+rVV10": 0.615, "PBEsol": 0.557, "RPBE": 0.554}, {"member": "Ni(110)", "RPBE": 0.324, "r²SCAN+rVV10": 0.361}, {"member": "Cu(110)", "r²SCAN+rVV10": 0.313, "PBEsol": 0.325, "RPBE": 0.27}, {"member": "Rh(110)", "note": "Its own record lists a doubt.", "PBEsol": 0.578, "r²SCAN+rVV10": 0.591, "RPBE": 0.49}, {"member": "Ag(110)", "r²SCAN+rVV10": 0.293, "PBEsol": 0.319, "RPBE": 0.235}, {"member": "Ir(110)", "note": "Its own record lists a doubt.", "PBEsol": 1.075, "r²SCAN+rVV10": 1.062, "RPBE": 0.939}, {"member": "Pt(110)", "note": "Its own record lists a doubt.", "PBEsol": 1.092, "r²SCAN+rVV10": 1.062, "RPBE": 0.925}], "agreement": {"margin": 0.02, "RPBE against r²SCAN+rVV10": {"on_each_member's_sign": {"agree": 7, "disagree": 0}, "on_each_pair's_order": {"agree": 19, "disagree": 0, "too_close_to_tell": 2}, "mean_difference": -0.08, "mean_absolute_difference_as_percent_of_the_mean_size": 13.0, "mean_absolute_difference_in_changes_between_members_as_percent_of_their_mean_size": 12.4}, "PBEsol against r²SCAN+rVV10": {"on_each_member's_sign": {"agree": 6, "disagree": 0}, "on_each_pair's_order": {"agree": 12, "disagree": 1, "too_close_to_tell": 2}, "mean_difference": 0.00167, "mean_absolute_difference_as_percent_of_the_mean_size": 3.9, "mean_absolute_difference_in_changes_between_members_as_percent_of_their_mean_size": 9.1}}}, {"quantity": "barrier for hopping, in any other direction, in eV", "methods_and_checks": ["Plane-wave PAW in the DFT code. Sites and paths were searched on a learned potential that was corrected to each member's first method, and were converged in every semilocal one, while any hybrid's values are single points. A barrier for hopping is the highest saddle on the lowest route that was found from the adatom's lowest site to a copy of it, less that site's energy. On flat faces, mostly of metals, r²SCAN+rVV10's barriers have a median error of 26% against 87 measurements, which misses our mark of 20%."], "members": [{"member": "Al(110)", "r²SCAN+rVV10": 0.988, "PBEsol": 0.943, "RPBE": 0.799}, {"member": "Ni(110)", "RPBE": 1.269, "r²SCAN+rVV10": 1.32}, {"member": "Cu(110)", "r²SCAN+rVV10": 1.347, "PBEsol": 1.345, "RPBE": 1.036}, {"member": "Rh(110)", "note": "Its own record lists a doubt.", "PBEsol": 1.647, "r²SCAN+rVV10": 1.592, "RPBE": 1.307}, {"member": "Ag(110)", "r²SCAN+rVV10": 1.095, "PBEsol": 1.091, "RPBE": 0.731}, {"member": "Ir(110)", "note": "Its own record lists a doubt.", "PBEsol": 1.707, "r²SCAN+rVV10": 1.599, "RPBE": 1.333}, {"member": "Pt(110)", "note": "Its own record lists a doubt.", "PBEsol": 1.795, "r²SCAN+rVV10": 1.693, "RPBE": 1.379}], "agreement": {"margin": 0.02, "RPBE against r²SCAN+rVV10": {"on_each_member's_sign": {"agree": 7, "disagree": 0}, "on_each_pair's_order": {"agree": 18, "disagree": 2, "too_close_to_tell": 1}, "mean_difference": -0.254, "mean_absolute_difference_as_percent_of_the_mean_size": 18.5, "mean_absolute_difference_in_changes_between_members_as_percent_of_their_mean_size": 36.3}, "PBEsol against r²SCAN+rVV10": {"on_each_member's_sign": {"agree": 6, "disagree": 0}, "on_each_pair's_order": {"agree": 14, "disagree": 0, "too_close_to_tell": 1}, "mean_difference": 0.0357, "mean_absolute_difference_as_percent_of_the_mean_size": 3.8, "mean_absolute_difference_in_changes_between_members_as_percent_of_their_mean_size": 21.6}}}, {"quantity": "barrier for exchange with a surface atom, in eV", "methods_and_checks": ["Plane-wave PAW in the DFT code. Sites and paths were searched on a learned potential that was corrected to each member's first method, and were converged in every semilocal one, while any hybrid's values are single points. In an exchange the adatom takes a surface atom's place, and that atom becomes the adatom. On flat faces, mostly of metals, r²SCAN+rVV10's barriers have a median error of 26% against 87 measurements, which misses our mark of 20%."], "members": [{"member": "Al(110)", "r²SCAN+rVV10": 0.651, "PBEsol": 0.544, "RPBE": 0.529}, {"member": "Ni(110)", "RPBE": 0.453, "r²SCAN+rVV10": 0.461}, {"member": "Cu(110)", "r²SCAN+rVV10": 0.377, "PBEsol": 0.39, "RPBE": 0.319}, {"member": "Rh(110)", "note": "Its own record lists a doubt.", "PBEsol": 0.877, "r²SCAN+rVV10": 0.796, "RPBE": 0.774}, {"member": "Ag(110)", "r²SCAN+rVV10": 0.295, "PBEsol": 0.343, "RPBE": 0.249}, {"member": "Ir(110)", "note": "Its own record lists a doubt.", "PBEsol": 1.06, "r²SCAN+rVV10": 0.968, "RPBE": 0.922}, {"member": "Pt(110)", "note": "Its own record lists a doubt.", "PBEsol": 0.871, "r²SCAN+rVV10": 0.791, "RPBE": 0.744}], "agreement": {"margin": 0.02, "RPBE against r²SCAN+rVV10": {"on_each_member's_sign": {"agree": 7, "disagree": 0}, "on_each_pair's_order": {"agree": 20, "disagree": 0, "too_close_to_tell": 1}, "mean_difference": -0.0499, "mean_absolute_difference_as_percent_of_the_mean_size": 8.0, "mean_absolute_difference_in_changes_between_members_as_percent_of_their_mean_size": 13.0}, "PBEsol against r²SCAN+rVV10": {"on_each_member's_sign": {"agree": 6, "disagree": 0}, "on_each_pair's_order": {"agree": 14, "disagree": 0, "too_close_to_tell": 1}, "mean_difference": 0.0345, "mean_absolute_difference_as_percent_of_the_mean_size": 10.9, "mean_absolute_difference_in_changes_between_members_as_percent_of_their_mean_size": 25.9}}}, {"quantity": "adsorption energy, in eV", "methods_and_checks": ["Plane-wave PAW in the DFT code. Sites and paths were searched on a learned potential that was corrected to each member's first method, and were converged in every semilocal one, while any hybrid's values are single points. An adsorption energy is from the clean slab and the free atom, and is negative where the atom binds. Against 26 measured adsorption energies of metal atoms, nearly all on metals, r²SCAN+rVV10's median error is 26% (0.53 eV; always guessing the measured median gives 15%), and it binds too strongly in 21. That misses our mark of 10%."], "members": [{"member": "Al(110)", "r²SCAN+rVV10": -3.742, "PBEsol": -3.8, "RPBE": -3.22}, {"member": "Ni(110)", "RPBE": -3.743, "r²SCAN+rVV10": -4.171}, {"member": "Cu(110)", "r²SCAN+rVV10": -3.739, "PBEsol": -3.695, "RPBE": -2.754}, {"member": "Rh(110)", "note": "Its own record lists a doubt.", "PBEsol": -6.024, "r²SCAN+rVV10": -5.165, "RPBE": -4.484}, {"member": "Ag(110)", "r²SCAN+rVV10": -2.9, "PBEsol": -2.824, "RPBE": -1.868}, {"member": "Ir(110)", "note": "Its own record lists a doubt.", "PBEsol": -7.646, "r²SCAN+rVV10": -6.842, "RPBE": -5.958}, {"member": "Pt(110)", "note": "Its own record lists a doubt.", "PBEsol": -6.182, "r²SCAN+rVV10": -5.866, "RPBE": -4.705}], "agreement": {"margin": 0.02, "all methods": {"on_each_member's_sign": {"agree": 7, "disagree": 0}, "on_each_pair's_order": {"agree": 20, "disagree": 0, "too_close_to_tell": 1}}, "RPBE against r²SCAN+rVV10": {"on_each_member's_sign": {"agree": 7, "disagree": 0}, "on_each_pair's_order": {"agree": 20, "disagree": 0, "too_close_to_tell": 1}, "mean_difference": 0.813, "mean_absolute_difference_as_percent_of_the_mean_size": 17.6, "mean_absolute_difference_in_changes_between_members_as_percent_of_their_mean_size": 20.1}, "PBEsol against r²SCAN+rVV10": {"on_each_member's_sign": {"agree": 6, "disagree": 0}, "on_each_pair's_order": {"agree": 14, "disagree": 0, "too_close_to_tell": 1}, "mean_difference": -0.32, "mean_absolute_difference_as_percent_of_the_mean_size": 7.6, "mean_absolute_difference_in_changes_between_members_as_percent_of_their_mean_size": 27.2}}}]}